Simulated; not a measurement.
{"formula": "NiTh5Se4", "space_group": "I4/m", "property": "plasma frequency and Fermi velocity", "method": {"name": "r²SCAN+rVV10", "program": "The DFT code and BoltzTraP2 26.3.1", "known_error": "In our tests on 28 metals, its plasma frequencies missed the measured ones by 13% in the median and were mostly too high, most of all in the magnets Fe and FeSn, at 1.7 and 2.6 times the measured."}, "notes": ["BoltzTraP2 interpolated the bands from 352 irreducible k-points. The sums over the Fermi surface are at 300 K, without spin–orbit coupling. The plasma frequency is Drude's, unscreened. All electrons are taken to have one mean free path λ, which isn't calculated. Correlations that make electrons heavier are left out."], "values": {"plasma_frequency_eV": 2.56, "rms_fermi_velocity_1e5_m_per_s": 3.28, "resistivity_times_mean_free_path_1e-16_ohm_m2": 27.4, "lowest_plasma_frequency_eV": 2.16, "highest_plasma_frequency_eV": 3.22, "resistivity_times_mean_free_path_along_best_axis_1e-16_ohm_m2": 19.4, "resistivity_times_mean_free_path_along_worst_axis_1e-16_ohm_m2": 34.5}, "structure": {"cell": {"a": 9.371, "c": 5.908}, "sites": [["Ni", "2a", 0, 0, 0], ["Th", "2b", 0, 0, 0.5], ["Th", "8h", 0.0994, 0.2804, 0], ["Se", "8h", 0.1931, 0.5917, 0]], "relaxed_in": "r²SCAN+rVV10", "starting_structure": "a calculated one from the Alexandria database"}, "ground_state": {"method": "r²SCAN+rVV10", "program": "dft", "energy_above_hull_meV_per_atom": 0, "magnetic_order": "none"}, "notes_on_the_results": {"notes": ["The plasma frequency is 2.16 eV in the ab plane and 3.22 along c, with a root mean square of 2.56. On their own k-mesh, these sums have 0.61 states per eV and atom at the Fermi level.", "The resistivity times λ is 34.5 × 10⁻¹⁶ Ω m² in the ab plane and 19.4 along c, with a harmonic mean of 27.4."]}, "run_times": {"this_property": ["r²SCAN+rVV10 single point with band energies, 5 runs (10 atoms, 180 k-points): from 15 s (bands at 50 k-points) to 25 s (bands at 352 k-points) on 16 vCPUs, summing to 97 s.", "BoltzTraP2, band interpolation and Boltzmann transport, 3 runs (10 atoms, 7 bands): from 3 s (50 irreducible k-points) to 4 s (352 irreducible k-points) on 4 vCPUs (AMD EPYC), summing to 10 s.", "Together these used 27 vCPU-minutes."]}}